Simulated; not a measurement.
{"formula": "La2MoO6", "space_group": "I-42m", "property": "quasiparticle band gap", "method": {"name": "G₀W₀ from r²SCAN with the DFT code's correction for the incomplete basis and the self-energy's off-diagonal terms, without phonons or spin–orbit coupling, but for the values that name the coupling", "program": "The DFT code, with the basis correction and the off-diagonal terms from", "known_error": "In our tests on 3 compounds of La or Th, G₀W₀ from r²SCAN with the basis correction and the off-diagonal terms missed 3 measured band gaps by 0.4 eV on average (by 7% in the median) and by 0.6 at worst, and was always too wide. Spin–orbit coupling was included in those tests."}, "notes": ["For the gap with spin–orbit coupling, each band edge is moved as the coupling moves it in r²SCAN.", "Excitons absorb light below this gap: by some tens of meV in a covalent semiconductor, by up to several tenths of an eV in an oxide, and by 1 to 4 eV where molecular ions or separate groups, such as NO₂⁻ or VO₄³⁻, hold them.", "Coordinates of k are in the reciprocal axes of the conventional cell.", "The remaining notes are on the crystal's structure and ground state.", "A real form can lie above another if it is made at high pressure or temperature. DFT can also misrank two forms, as r²SCAN puts rutile above anatase, and hcp Co above bcc."], "caution": "The crystal's structure or ground state is in some doubt; see the notes after the results.", "structure": {"cell": {"a": 4.289, "c": 16.211}, "sites": [["La", "4e", 0, 0, 0.3202], ["Mo", "2a", 0, 0, 0], ["O", "4d", 0, 0.5, 0.25], ["O", "8i", 0.231, 0.231, 0.0662]], "relaxed_in": "r²SCAN", "starting_structure": "a calculated one from the Materials Project"}, "values": {"band_gap_eV": 5.68, "gap_type": "indirect", "valence_top_at": "near k = (0.27, 0.27, 0)", "conduction_bottom_at": "zone-boundary point k = (0.5, 0, 0.5)", "least_direct_gap_eV": 5.89, "least_direct_gap_at": "zone-boundary point k = (0, 0, 1)", "numerical_error_eV": 0.26, "quasiparticle_weight_at_valence_top": 0.76, "quasiparticle_weight_at_conduction_bottom": 0.79, "gap_between_the_same_states_in_r²SCAN_eV": 3.99, "gap_between_the_same_states_with_bare_exchange_eV": 14.0, "band_gap_with_spin_orbit_eV": 5.67, "least_direct_gap_with_spin_orbit_eV": 5.88}, "measured": ["Measured: band gap 3.65 eV (powder, absorption edge from reflection spectrum)."], "ground_state": {"method": "r²SCAN", "program": "dft", "energy_above_hull_meV_per_atom": 84, "band_gap_eV": 3.97, "magnetic_order": "none"}, "notes_on_the_results": {"notes": ["In r²SCAN the conduction-band bottom lies elsewhere, at the zone-boundary point k = (0, 0, 1). G₀W₀ puts the band there 0.08 eV above its own bottom.", "On 72 k-points, with the screening and the empty bands cut off at 100 eV, G₀W₀'s gap is an unconverged 5.69 eV between the two states that form the edges with the basis correction, but before the bands mix. Extrapolating the mesh, from 32 and 72 points, changes that by −0.02 eV. The DFT code's own correction for the incomplete basis, taken from two further runs on that finer mesh, one without it and one with it and with the program's own choice of bands and screening cutoff, changes it by +0.03 eV. The self-energy's off-diagonal terms, which let the bands mix, are from one more run on that mesh, with more bands, and change the gap by −0.02 eV. An edge lies between the mesh's points, where the correction is interpolated. The numerical error is about ±0.26 eV, mostly from the basis. The basis's share of that error isn't measured for this crystal, but is taken as 40% of the correction, and at least 0.25 eV. That of the mixing is taken as 1% of the gap.", "r²SCAN can mix the empty f levels of La with the d levels, which the off-diagonal terms can undo.", "The weights Z, the gaps between the same states and any remark on the bands' order are for the states before they mix.", "The compact f levels of La converge very slowly with the basis in GW, so where they form a band edge, the gap rests on the DFT code's correction for that basis, and may be off by a few tenths of an eV.", "Spin–orbit coupling changes r²SCAN's gap by under 0.02 eV.", "The quasiparticle equation is linearised, but for the off-diagonal terms' effect, which is the difference between its roots with and without them. The weights Z are from the runs without the basis correction.", "The DFT code gives the quasiparticle levels and their correction for the basis, and our own scripts extrapolate them in k-points and interpolate them onto a denser mesh of k-points.", "The remaining notes are on the crystal's structure and ground state.", "The crystal lies 84 meV per atom above another structure of this formula, one from the Materials Project in space group I4_1/acd."]}, "run_times": {"this_property": ["G₀W₀@r²SCAN quasiparticle energies with their ground state, 2 runs (9 atoms, 375 bands, 100 eV screening cutoff): 40 s (32 k-points) and 92 s (72 k-points) on 4 vCPUs (AMD EPYC).", "r²SCAN single point with band energies, 2 runs (9 atoms, 64 k-points): 8 s (bands at 1 k-point) and 9 s (bands at 14 k-points) on 4 vCPUs (AMD EPYC).", "G₀W₀@r²SCAN quasiparticle energies without the basis correction, with their ground state (9 atoms, 72 k-points, 375 bands, 100 eV screening cutoff): 75 s on 4 vCPUs (Intel Xeon).", "G₀W₀@r²SCAN quasiparticle energies with the basis correction, with their ground state (9 atoms, 72 k-points, 268 bands, 100 eV screening cutoff): 73 s on 4 vCPUs (Intel Xeon).", "G₀W₀@r²SCAN quasiparticle energies with the basis correction and off-diagonal terms, with their ground state (9 atoms, 72 k-points, 329 bands, 100 eV screening cutoff): 6.6 min on 4 vCPUs (Intel Xeon).", "r²SCAN+SOC single point with band energies (9 atoms, 64 k-points, with a search for the band edges over many further k-points): 17 s on 16 vCPUs (AMD EPYC).", "Together these used 51 vCPU-minutes."]}}